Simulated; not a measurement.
{"formula": "Sr4Ge5Si2", "space_group": "P2/m", "property": "orbital make-up of the electronic states", "method": {"name": "r²SCAN, with Löwdin's projections of the states", "program": "our DFT code", "known_error": "In our tests on 61 crystals, our DFT code and VASP agreed within 0.05 eV on a centre and 1 point on a share nine times in ten, but another choice of orbitals often changes a share by 10 to 60% of itself, and typically moves a centre by 0.1 eV, or by 0.3 for an early metal's d and 0.7 for a metal's p."}, "notes": ["Our DFT code projects the states on free atoms' orbitals, made orthogonal by Löwdin's method, and our own script averages over energy, so counts and shares are approximate.", "A shell's centre is the mean energy of the middle 80% of its filled states, over all its element's atoms, and its marks are the means around their 10% and 90% points. Its count includes its share of the bonds, so a formally empty shell has one too.", "Energies are from the Fermi level, and states are counted down to −17 eV. A shell may have gaps between its marks, so its centre is a mean and needn't be a level. Weight in a distant band can pull a mark far out, and the centre too.", "Densities of states are of both spins, and are converged to about 5%, except beside narrow peaks and in dips. Those at the Fermi level are averaged over about 0.1 eV, so beside a steep edge they take in its tail.", "The rest of the states lies in shells that aren't named, such as most elements' outer s, or in no orbital, as between the atoms. Most metals' empty p shells aren't projected on, so their neighbours' counts and shares take in part of that weight.", "The empty d shell of Sr is projected on for the shares, and not for the counts.", "The d shell of Sr is wide enough to take in part of the neighbours' states, so its weight at the Fermi level can be too high."], "structure": {"cell": {"a": 7.244, "b": 4.717, "c": 8.135, "beta": 91.74}, "sites": [["Sr", "2m", 0.2343, 0, 0.3667], ["Sr", "2m", 0.2695, 0, 0.8686], ["Ge", "1b", 0, 0.5, 0], ["Ge", "2n", 0.0851, 0.5, 0.643], ["Ge", "2n", 0.389, 0.5, 0.1209], ["Si", "2n", 0.42, 0.5, 0.6226]], "relaxed_in": "r²SCAN", "starting_structure": "a calculated one from the Alexandria database"}, "values": {"filled_shells": {"Ge 4s": {"electrons_per_atom": 1.6, "centre_eV": -8.36, "lower_mark_eV": -10.8, "upper_mark_eV": -3.3}, "Ge 4p": {"electrons_per_atom": 3.2, "centre_eV": -2.66, "lower_mark_eV": -6.7, "upper_mark_eV": -0.8}, "Si 3p": {"electrons_per_atom": 3.2, "centre_eV": -3.67, "lower_mark_eV": -8.5, "upper_mark_eV": -1.2}}, "states_at_the_fermi_level_per_eV_per_atom": 0.44, "mean_states_per_eV_per_atom_in_ranges_from_the_fermi_level": {"−1.5 to 0 eV": 0.36, "−0.3 to 0 eV": 0.3, "0 to 0.3 eV": 0.47, "0 to 1.5 eV": 0.44}, "shares_at_the_fermi_level_percent": {"Sr 4d": 38, "Ge 4p": 36, "Si 3p": 13, "Ge 4s": 5, "the rest": 8}, "states_at_the_fermi_level_per_eV_per_atom_of_its_element": {"Sr 4d": 0.46, "Ge 4s": 0.053, "Ge 4p": 0.34, "Si 3p": 0.31}}, "ground_state": {"method": "r²SCAN", "program": "our DFT code", "energy_above_hull_meV_per_atom": 56, "magnetic_order": "none"}, "notes_on_the_results": {"notes": ["Within 1.5 eV of the Fermi level the density of states, per eV and atom and averaged over about 0.1 eV, is highest (0.51) at −1.40 eV. Within 1.5 eV of the Fermi level it is lowest (0.23) at −0.30 eV."]}, "run_times": {"this_property": ["Our DFT code, r²SCAN single point with density of states, 2 runs (11 atoms, 200 k-points, 1,008-point k-mesh for the density of states): 63 to 67 s each on 16 vCPUs (Intel Xeon).", "Of these, the runs added for the analysis of the shells (methods run: r²SCAN) used 18 vCPU-minutes.", "Of these, the runs added for the analysis of the Fermi level (methods run: r²SCAN) used 17 vCPU-minutes.", "A calculation may also rest on runs that weren't added for it."]}}